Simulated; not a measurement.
{"material": "amorphous Ge₅₀Sb₅Se₂₇Te₁₈", "family": "selector and phase-change alloys", "design": {"base": "Ge", "second": "Te", "second_percent": 18, "third": "Sb", "third_percent": 5, "fourth": "Se", "fourth_percent": 27}, "nominal_atomic_percent": {"Ge": 50.0, "Sb": 5.0, "Se": 27.0, "Te": 18.0}, "method": "One cell of this glass, which learned potentials quenched from the melt and DFT then relaxed. One cell's values scatter about the glass's. The melts were cooled under a load, which was chosen to bring six trial glasses near their measured densities. So fast a quench leaves more disorder than a real glass has, and the composition may really crystallise or unmix. VASP then calculated the cells in r²SCAN+rVV10 at one k-point, without spin. A cell counts as relaxed if no force is over 0.15 eV/Å. A learned potential proposes how the ions follow a strain or a field, and directions in which it slides are pinned. That can leave one cell's modulus a fifth too high. The moduli are Voigt's averages, an upper bound. Neighbours are counted within 0.4 Å of the sum of their covalent radii but not across four-membered rings, and their means are over the atoms. The mean bond length averages each kind of bond's median. The formation energy is from the elements' crystals and molecules, whose runs had their own cutoff and k-meshes, with no correction. The electrons' responses are plain r²SCAN's. The spectrum is of independent electrons on a finer mesh, with the empty bands raised by HSE06's shift. Tauc's line is fitted where α is 100,000 to 400,000 per cm. The index is at 1550 nm, from that spectrum alone. The index leaves out the defects' absorption, below the Tauc gap or under 0.25 eV in r²SCAN. A nearly gapless cell's index can be a fifth from the others'.", "check_against_measurements": {"summary": "Against measurements on chalcogenide films and glasses, this method's mean error, and its root-mean-square error in a change, were: density 3% low and 4% (32 cases, and 1 with no value); Young's modulus 14% low and 20% (32 cases); index 7% high and 11% (18 cases); dielectric constant κ 4% high and 24% (8 cases, and 2 with no value); Tauc gap 22% low and 29% (27 cases). Over amorphous materials of all sorts, they were 1% high and 2% for 50 bond lengths, and 1% high and 13% for 53 coordination numbers. Between like materials the Tauc gap did no better than predicting no change. There were too few cases to judge dielectric constant κ. No formation energy or thermal conductivity was compared.", "properties": {"density": {"bar": "met", "least_change_taken_as_resolved": "10%"}, "Young's modulus": {"bar": "missed, with an error in a change of 20%, against a bar of 13% and 44% for predicting no change", "least_change_taken_as_resolved": "22%"}, "refractive index": {"bar": "missed, with an error in a change of 11%, against a bar of 3.5% and 22% for predicting no change", "least_change_taken_as_resolved": "13%"}, "mean bond length": {"bar": "missed, with an error in a change of 2.7% among films, against a bar of 2% and 22% for predicting no change", "least_change_taken_as_resolved": "4%"}, "mean coordination number": {"bar": "missed, with an error in a change of 13% (15% among films), against a bar of 10% and 69% for predicting no change", "least_change_taken_as_resolved": "17%"}}, "failed": {"Tauc gap, between like materials": "an error in a change of 29%, against a bar of 9% and 24% for predicting no change"}}, "atoms_in_the_cell": {"Ge": 50, "Sb": 6, "Se": 27, "Te": 18}, "density_g_per_cm3": 5.143, "youngs_modulus_gpa": 30.884, "mean_coordination": 3.05, "mean_bond_length_angstrom": 2.566, "formation_energy_ev_per_atom": -0.027, "static_dielectric_constant": 22.64, "refractive_index": 4.13, "tauc_gap_ev": 0.755, "bulk_modulus_gpa": 23.493, "shear_modulus_gpa": 12.056, "electronic_dielectric_constant": 13.857, "hse06_gap_between_levels_at_gamma_ev": 0.734, "failures": [], "structure_from_the_learned_potential": {"cubic_cell_side_angstrom": 14.184, "positions_angstrom": {"Ge": [[11.035, 5.732, 6.433], [10.577, 9.668, 7.676], [4.304, 8.603, 10.078], [8.629, 5.739, 11.431], [7.665, 2.706, 0.202], [8.943, 1.344, 7.549], [9.37, 1.289, 4.72], [6.772, 7.992, 0.58], [3.842, 6.829, 6.225], [3.789, 7.841, 2.432], [5.329, 0.696, 5.308], [3.788, 1.999, 3.918], [7.322, 11.562, 6.473], [0.97, 9.608, 3.117], [1.805, 4.348, 8.955], [6.363, 13.585, 12.809], [11.341, 11.125, 9.522], [12.511, 3.965, 10.75], [10.146, 8.687, 0.293], [3.736, 2.243, 14.02], [9.03, 4.723, 13.696], [3.542, 4.349, 1.133], [10.402, 0.961, 2.347], [6.325, 3.298, 10.914], [4.868, 4.068, 3.192], [1.091, 13.877, 2.151], [8.212, 9.788, 10.727], [7.784, 5.263, 5.222], [3.711, 10.055, 8.007], [12.605, 12.613, 4.56], [1.207, 12.37, 0.16], [3.393, 0.673, 1.781], [5.881, 1.892, 12.906], [3.473, 11.383, 13.682], [6.963, 2.882, 2.571], [6.419, 1.059, 7.556], [11.216, 10.58, 5.366], [5.569, 6.008, 4.544], [4.922, 2.218, 9.194], [0.3, 7.836, 9.281], [10.121, 4.279, 10.018], [4.036, 12.52, 7.632], [6.098, 5.786, 11.527], [3.184, 0.844, 10.317], [1.319, 6.273, 12.46], [0.095, 1.864, 3.337], [0.781, 6.58, 0.818], [9.945, 3.796, 7.614], [8.846, 11.886, 2.425], [11.401, 4.154, 0.08]], "Sb": [[0.714, 12.021, 9.771], [11.89, 11.361, 13.248], [2.984, 4.543, 11.326], [1.939, 14.165, 8.142], [11.418, 7.17, 3.343], [1.755, 2.114, 12.212]], "Se": [[2.407, 6.893, 4.085], [7.609, 4.451, 7.433], [2.208, 8.382, 11.341], [11.828, 2.89, 2.078], [3.281, 10.1, 2.101], [8.815, 6.552, 1.135], [4.011, 6.604, 0.334], [1.189, 4.226, 1.42], [8.936, 3.838, 3.66], [5.384, 6.655, 9.306], [13.358, 6.166, 11.222], [12.457, 6.287, 0.62], [12.577, 2.739, 12.781], [3.649, 3.506, 7.64], [7.075, 0.611, 3.585], [12.693, 12.877, 8.677], [12.815, 8.858, 4.791], [9.322, 10.051, 3.988], [9.316, 7.104, 5.394], [6.328, 12.95, 8.43], [1.781, 2.079, 5.109], [8.208, 10.272, 0.492], [4.551, 12.618, 5.237], [12.59, 5.271, 4.701], [1.094, 6.166, 7.651], [4.782, 9.157, 6.123], [6.106, 7.97, 3.129]], "Te": [[13.772, 13.513, 12.604], [12.942, 9.813, 11.136], [8.023, 9.256, 8.128], [8.763, 2.046, 10.495], [1.049, 12.173, 4.251], [13.911, 2.664, 8.945], [14.08, 10.099, 0.547], [11.703, 7.389, 8.357], [11.61, 12.781, 2.07], [12.527, 0.945, 5.307], [4.149, 12.844, 11.308], [1.144, 10.075, 7.584], [9.201, 0.619, 0.064], [9.947, 8.016, 11.77], [9.377, 12.129, 10.976], [9.632, 13.0, 6.641], [5.149, 12.95, 1.012], [5.887, 9.693, 11.925]]}}, "structure_relaxed_by_dft": {"cubic_cell_side_angstrom": 14.159, "positions_angstrom": {"Ge": [[10.847, 5.458, 6.616], [10.512, 9.405, 7.639], [4.208, 8.618, 10.097], [8.552, 5.784, 11.49], [7.717, 2.721, 0.232], [9.183, 1.226, 7.819], [9.786, 1.183, 5.027], [6.897, 7.932, 0.327], [3.675, 6.76, 5.978], [3.749, 7.875, 2.22], [5.456, 0.804, 5.267], [3.768, 2.024, 3.92], [6.975, 11.402, 6.25], [1.038, 9.868, 3.301], [1.832, 4.404, 8.928], [6.373, 13.51, 12.718], [11.292, 10.942, 9.526], [12.451, 4.015, 10.641], [10.038, 8.923, 0.553], [3.8, 2.285, 13.934], [9.001, 4.81, 13.748], [3.531, 4.363, 1.058], [10.427, 1.036, 2.471], [6.364, 3.245, 10.876], [4.874, 4.059, 3.108], [1.087, 14.069, 2.065], [8.139, 9.663, 10.775], [7.666, 5.354, 5.149], [3.652, 9.99, 7.99], [12.808, 12.547, 4.905], [1.239, 12.434, 0.172], [3.424, 0.764, 1.733], [5.952, 1.86, 12.881], [3.5, 11.373, 13.719], [6.998, 2.911, 2.564], [6.606, 1.108, 7.516], [11.341, 10.161, 5.162], [5.483, 6.058, 4.376], [4.999, 2.182, 9.128], [0.047, 7.847, 9.315], [10.027, 4.38, 10.049], [4.112, 12.465, 7.657], [6.029, 5.713, 11.502], [3.211, 0.89, 10.228], [1.344, 6.36, 12.48], [14.155, 1.993, 3.361], [0.722, 6.551, 0.874], [9.462, 3.74, 7.744], [9.13, 11.885, 2.804], [11.36, 4.204, 0.011]], "Sb": [[0.656, 12.054, 9.732], [11.872, 11.501, 13.389], [2.977, 4.594, 11.309], [1.942, 14.147, 8.06], [11.5, 6.716, 3.535], [1.797, 2.137, 12.151]], "Se": [[2.296, 6.964, 3.845], [7.249, 4.61, 7.364], [2.061, 8.486, 11.301], [11.825, 2.989, 2.03], [3.263, 10.182, 2.063], [8.906, 6.603, 1.259], [3.959, 6.586, 0.155], [1.151, 4.152, 1.248], [8.866, 3.946, 3.668], [5.264, 6.663, 9.304], [13.342, 6.168, 11.249], [12.421, 6.323, 0.56], [12.427, 2.74, 12.658], [3.688, 3.564, 7.635], [7.064, 0.666, 3.474], [12.548, 12.835, 8.702], [13.042, 8.356, 4.807], [9.701, 9.541, 3.35], [9.366, 7.03, 5.464], [6.466, 12.895, 8.311], [1.758, 2.47, 5.036], [7.938, 10.197, 0.451], [4.782, 12.624, 5.206], [12.477, 4.791, 5.052], [1.26, 6.365, 7.743], [4.644, 9.055, 6.063], [6.058, 7.966, 2.909]], "Te": [[13.745, 13.595, 12.617], [12.887, 9.83, 11.33], [7.934, 9.112, 8.23], [8.818, 1.959, 10.624], [1.308, 12.512, 4.224], [13.906, 2.725, 8.808], [14.073, 10.176, 0.673], [11.444, 7.033, 8.587], [11.815, 12.899, 2.331], [12.522, 1.004, 5.563], [4.115, 12.821, 11.206], [1.071, 10.102, 7.55], [9.268, 0.625, 0.149], [9.88, 7.987, 11.851], [9.334, 12.013, 10.952], [9.359, 12.636, 5.518], [5.187, 12.98, 1.012], [5.775, 9.755, 11.943]]}}, "run_times": ["melt and quench on a learned NEP in LAMMPS, and an anneal on PET-MAD-S 1.6, 6 runs (99 to 101 atoms): 821 to 1,364 s each on 4 vCPUs (AMD EPYC, Intel Xeon).", "r²SCAN+rVV10 relaxation in VASP, 6 runs (99 to 101 atoms): 449 to 1,294 s each on 16 vCPUs (AMD EPYC, Intel Xeon).", "r²SCAN response to a field in VASP, 4 runs (99 to 101 atoms): 2,152 to 3,911 s each on 16 vCPUs (AMD EPYC, Intel Xeon).", "r²SCAN+rVV10 force constants in VASP, 4 runs (99 to 101 atoms): 533 to 752 s each on 16 vCPUs (AMD EPYC, Intel Xeon).", "r²SCAN+rVV10 elastic constants in VASP, 6 runs (99 to 101 atoms): 641 to 1,041 s each on 16 vCPUs (AMD EPYC, Intel Xeon).", "HSE06 levels in VASP, 4 runs (99 to 101 atoms): 142 to 230 s each on 16 vCPUs (AMD EPYC, Intel Xeon).", "r²SCAN optical spectrum in VASP, 4 runs (99 to 101 atoms): 441 to 680 s each on 16 vCPUs (AMD EPYC, Intel Xeon)."]}